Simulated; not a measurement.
{"formula": "Ag3V4O12", "space_group": "P1", "property": "Bader charges", "method": {"name": "r²SCAN, with Bader's analysis of the density", "program": "our DFT code", "known_error": "In our tests on over 100 crystals, our DFT code's and VASP's mean charges of an element differed by 0.01 e in the median, and by about 0.3 e at most, in perchlorates, where our DFT code's match a calculation with all the electrons."}, "notes": ["Sites are numbered by element in the order of the structure's list, and are given only where an element's atoms differ by 0.05 e or more.", "A Bader charge is not an oxidation state: in a salt it's usually smaller, and in an alloy it also counts how the atoms share the space.", "Our own script averages the atoms' charges, and gives any maximum of the density on a bond between two like atoms of a non-metal or metalloid to those atoms.", "The remaining notes are on the crystal's structure and ground state.", "r²SCAN can choose the wrong magnetic order, or give one to a crystal that really has none."], "caution": "The crystal's structure or ground state is in some doubt; see the notes after the results.", "structure": {"cell": {"a": 7.08, "b": 8.68, "c": 8.803, "alpha": 75.32, "beta": 81.4, "gamma": 68.64}, "sites": [["Ag", "1a", 0, 0, 0], ["Ag", "1a", -0.0078, 0.1626, 0.577], ["Ag", "1a", 0.3493, 0.2534, 0.1805], ["Ag", "1a", 0.4299, 0.6233, 0.0862], ["Ag", "1a", 0.5087, 0.9981, 0.9796], ["Ag", "1a", 0.923, 0.6231, 0.0894], ["V", "1a", 0.109, 0.5496, 0.4524], ["V", "1a", 0.126, 0.3588, 0.8313], ["V", "1a", 0.2312, 0.8904, 0.3429], ["V", "1a", 0.2482, 0.6936, 0.7204], ["V", "1a", 0.6096, 0.5536, 0.448], ["V", "1a", 0.6242, 0.3591, 0.829], ["V", "1a", 0.7264, 0.8952, 0.3476], ["V", "1a", 0.7481, 0.6953, 0.719], ["O", "1a", 0.0328, 0.6251, 0.6992], ["O", "1a", 0.0863, 0.3896, 0.019], ["O", "1a", 0.157, 0.0966, 0.3213], ["O", "1a", 0.1801, 0.8869, 0.6063], ["O", "1a", 0.2015, 0.7246, 0.9041], ["O", "1a", 0.1545, 0.5222, 0.2663], ["O", "1a", 0.1658, 0.3569, 0.5638], ["O", "1a", 0.2073, 0.1484, 0.8602], ["O", "1a", 0.2801, 0.867, 0.1475], ["O", "1a", 0.3248, 0.6182, 0.473], ["O", "1a", 0.3602, 0.4138, 0.7783], ["O", "1a", 0.501, 0.8234, 0.3858], ["O", "1a", 0.5306, 0.6264, 0.7022], ["O", "1a", 0.5628, 0.3861, 0.017], ["O", "1a", 0.6224, 0.099, 0.3152], ["O", "1a", 0.6867, 0.8821, 0.5992], ["O", "1a", 0.7018, 0.7327, 0.9021], ["O", "1a", 0.6548, 0.524, 0.2658], ["O", "1a", 0.6846, 0.3611, 0.566], ["O", "1a", 0.7265, 0.1485, 0.8553], ["O", "1a", 0.7798, 0.8649, 0.151], ["O", "1a", 0.8281, 0.6184, 0.4718], ["O", "1a", 0.8564, 0.4209, 0.79], ["O", "1a", 0.9979, 0.8361, 0.3825]], "relaxed_in": "r²SCAN", "starting_structure": "a calculated one from the Materials Project"}, "values": {"mean_charges_e": {"Ag": 0.92, "V": 2.29, "O": -0.99}, "charges_of_unlike_sites_e": {"Ag1": 0.86, "Ag2": 0.84, "Ag3": 0.87, "Ag4": 1.06, "Ag5": 0.8, "Ag6": 1.08, "O1": -1.17, "O2": -0.92, "O3": -0.86, "O4": -0.94, "O5": -0.94, "O6": -0.96, "O7": -0.91, "O8": -0.91, "O9": -0.97, "O10": -1.18, "O11": -1.11, "O12": -1.11, "O13": -1.17, "O14": -0.91, "O15": -0.8, "O16": -0.88, "O17": -0.96, "O18": -0.9, "O19": -0.94, "O20": -0.92, "O21": -0.98, "O22": -1.17, "O23": -1.12, "O24": -1.11}, "mean_basin_volumes_Å3": {"Ag": 17.7, "V": 6.6, "O": 13.3}}, "ground_state": {"method": "r²SCAN", "program": "our DFT code", "energy_above_hull_meV_per_atom": 31, "magnetic_order": "ferrimagnetic"}, "notes_on_the_results": {"notes": ["The remaining notes are on the crystal's structure and ground state.", "Its opposed Ag moments are equal, as in an antiferromagnet, and it counts as ferrimagnetic only because no symmetry relates their sites.", "Without a U, the gap in r²SCAN of a compound with moments on an open d shell can be several times too narrow."]}, "run_times": {"this_property": ["Our DFT code, r²SCAN single point with Bader charges (38 atoms, 216 k-points, spin-polarised): 6.7 min on 16 vCPUs (AMD EPYC)."]}}